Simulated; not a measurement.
{"formula": "C13H14N6O2", "space_group": "P-1", "property": "orbital make-up of the electronic states", "method": {"name": "r²SCAN+rVV10, with Löwdin's projections of the states", "program": "our DFT code", "known_error": "In our tests on 61 crystals, our DFT code and VASP agreed within 0.05 eV on a centre and 1 point on a share nine times in ten, but another choice of orbitals often changes a share by 10 to 60% of itself, and typically moves a centre by 0.1 eV, or by 0.3 for an early metal's d and 0.7 for a metal's p."}, "notes": ["Our DFT code projects the states on free atoms' orbitals, made orthogonal by Löwdin's method, and our own script averages over energy, so counts and shares are approximate.", "A shell's centre is the mean energy of the middle 80% of its filled states, over all its element's atoms, and its marks are the means around their 10% and 90% points. Its count includes its share of the bonds, so a formally empty shell has one too.", "Energies are from the valence-band top, and states are counted down to −12 eV. A shell may have gaps between its marks, so its centre is a mean and needn't be a level. Weight in a distant band can pull a mark far out, and the centre too.", "The shares of the highest filled and the lowest empty state are means over any states that are degenerate with them. Those within 0.3 eV can differ, since a flatter band nearby can outweigh that state.", "The rest of the states lies in shells that aren't named, such as most elements' outer s, or in no orbital, as between the atoms.", "The remaining notes are on the crystal's structure and ground state.", "In a crystal of molecules, the gap in r²SCAN+rVV10 was typically 35 to 45% narrower than by G₀W₀ in our tests."], "caution": "Some of these results are doubtful; see the notes after them.", "values": {"filled_shells": {"C 2p": {"electrons_per_atom": 2.7, "centre_eV": -5.17, "lower_mark_eV": -9.4, "upper_mark_eV": -1.5}, "H 1s": {"electrons_per_atom": 0.7, "centre_eV": -5.57, "lower_mark_eV": -10.1, "upper_mark_eV": -2.7}, "O 2p": {"electrons_per_atom": 4.5, "centre_eV": -3.85, "lower_mark_eV": -8.0, "upper_mark_eV": -1.0}, "N 2p": {"electrons_per_atom": 3.2, "centre_eV": -4.73, "lower_mark_eV": -10.0, "upper_mark_eV": -1.3}}, "shares_within_0.3_eV_of_the_valence_band_top_percent": {"C 2p": 49, "N 2p": 37, "O 2p": 8, "H 1s": 3, "the rest": 2}, "shares_within_0.3_eV_of_the_conduction_band_bottom_percent": {"C 2p": 62, "N 2p": 19, "O 2p": 11, "H 1s": 4, "the rest": 4}, "shares_of_the_highest_filled_state_percent": {"C 2p": 50, "N 2p": 37, "O 2p": 8, "H 1s": 3, "the rest": 2}, "shares_of_the_lowest_empty_state_percent": {"C 2p": 64, "N 2p": 15, "O 2p": 12, "H 1s": 5, "the rest": 5}}, "structure": {"cell": {"a": 8.092, "b": 9.233, "c": 9.38, "alpha": 108.51, "beta": 101.31, "gamma": 98.95}, "sites": [["C", "2i", 0.0142, 0.3745, 0.321], ["C", "2i", 0.0473, 0.5078, 0.7348], ["C", "2i", 0.0381, 0.7058, 0.1866], ["C", "2i", 0.0981, 0.7365, 0.6546], ["C", "2i", 0.1344, 0.1741, 0.4554], ["C", "2i", 0.1981, 0.7908, 0.162], ["C", "2i", 0.2163, 0.0898, 0.9786], ["C", "2i", 0.207, 0.3794, 0.3447], ["C", "2i", 0.256, 0.3097, 0.193], ["C", "2i", 0.29, 0.7585, 0.6871], ["C", "2i", 0.3427, 0.1639, 0.9271], ["C", "2i", 0.3822, 0.3946, 0.1505], ["C", "2i", 0.4265, 0.3192, 0.0147], ["H", "2i", -0.0136, 0.784, 0.2718], ["H", "2i", 0.0661, 0.3512, 0.9207], ["H", "2i", 0.1203, 0.929, 0.5777], ["H", "2i", 0.144, -0.0306, 0.9135], ["H", "2i", 0.1699, 0.8915, 0.1332], ["H", "2i", 0.2377, 0.7141, 0.0661], ["H", "2i", 0.2855, 0.4989, 0.4069], ["H", "2i", 0.3055, 0.8334, 0.2671], ["H", "2i", 0.3262, 0.6468, 0.6481], ["H", "2i", 0.3436, 0.8345, 0.6308], ["H", "2i", 0.35, 0.8103, 0.8125], ["H", "2i", 0.3748, 0.1024, 0.8208], ["H", "2i", 0.4464, 0.515, 0.224], ["H", "2i", 0.4727, 0.6198, 0.0202], ["O", "2i", 0.0849, 0.5857, 0.2445], ["O", "2i", 0.1951, 0.4901, 0.7605], ["N", "2i", 0.0379, 0.8427, 0.5954], ["N", "2i", 0.1736, 0.1605, 0.1094], ["N", "2i", 0.2194, 0.0977, 0.5312], ["N", "2i", 0.2479, 0.2857, 0.4405], ["N", "2i", 0.3895, 0.1674, 0.5618], ["N", "2i", 0.409, 0.2789, 0.5075]], "relaxed_in": "r²SCAN+rVV10", "starting_structure": "a measured one from the Crystallography Open Database"}, "ground_state": {"method": "r²SCAN+rVV10", "program": "our DFT code", "energy_above_hull_meV_per_atom": 248, "magnetic_order": "none"}, "notes_on_the_results": {"notes": ["What a shell has below the lowest energy that is counted, as in the 2s bands of N, O and F, is left out, so its count can be short. That limit may run through a band here, so the marks and centres of H 1s may depend on it.", "The remaining notes are on the crystal's structure and ground state.", "Its volume ends 8% smaller than in the measured structure from which it began. The calculation leaves out thermal and zero-point expansion."]}, "run_times": {"this_property": ["Our DFT code, r²SCAN+rVV10 single point with density of states (70 atoms, 36 k-points, 392-point k-mesh for the density of states): 4.9 min on 16 vCPUs (Intel Xeon)."]}}